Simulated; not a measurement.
{"film": "amorphous In–Ga–Zn oxide (In:Ga:Zn = 1:1:2)", "defect": "one H in an oxygen vacancy", "method": "Plane-wave PAW DFT in VASP 6.6.1, with the potentials In_d, Ga_d_GW, Zn, O and H, at 450 eV, in a periodic amorphous cell of about 72 metal atoms, made self-consistent at the one k-point (¼, ¼, ¼). Each run begins with a rough one in PBEsol, which in a charged cell gives a BRMIX warning, as it starts from neutral atoms. Every run is a single point at a structure that r²SCAN relaxed in our DFT code, in a cell that a learned potential had quenched. A defect's structure is a minimum from a search about one site. It needn't be the lowest there, nor its charge the stable one. The cell has one defect for about 100 O, and a uniform background cancels any charge. Its O are matched to the perfect film's by the least movement, which also names any vacant site, and a distance from the defect is from the nearest of that site and its H. r²SCAN and LAK are meta-GGAs, and HSE06 is a screened hybrid. A shift is a core electron's binding energy, as XPS sees it, less its element's mean in the perfect cell. An initial-state shift has no hole, and is that of the depth of r²SCAN's 1s level, for the metals too. A shift with the hole comes from the cost in total energy of taking an electron from one atom's O 1s, In 3d, Ga 2p or Zn 2p shell and out of the cell, while the valence electrons relax, without spin, and the atoms and the other core electrons are held. That cost less the 1s level's depth is set against its mean over eight O, or two atoms of that metal, drawn at random from the perfect cell, and the difference is added to the initial-state shift. A defect's cell is aligned with the perfect one on the levels of the half of the atoms that lie furthest from the defect. The atoms described are any hydroxyl's O, the nearest metal to any H on metal and, where electrons are trapped, the nearby metal or pair of metals whose spheres gain most s electrons in r²SCAN. Beside an H, those must also match the metals that hold the electrons in our DFT code. If that leaves no O or no metal, the most changed one is added, which is that within 4 Å whose 1s level the defect moves most, up or down. In, Ga and Zn count as bonded to O within 2.65, 2.35 and 2.5 Å, and to H within 2.45, 2.2 and 2.25, and H to O within 1.3.", "film's_making": "The film is modelled by 8 cubic, periodic and stoichiometric cells of 162 atoms, with no surface and no hydrogen of their own. A learned potential cooled each from a melt, at 30 K/ps from 1,900 to 700 K, at no pressure. Most compositions were cooled more slowly, but those like this one then tend to crystallise. r²SCAN relaxed the cells to zero pressure, though a cube keeps a shear stress of about 1 GPa, and aged them: it put a vacancy (neutral, and +2) or a proton at each O, or a hydride beside each metal atom, relaxed, undid that and relaxed again, and kept any form that was over 0.04 eV lower with no O–O or metal–metal bond. A wider search can still find lower ones. A sputtered or ALD film isn't made so, and its structure may differ.", "known_errors": "An initial-state shift can have the wrong sign beside a defect: in our first 450 or so defects, r²SCAN's hole added 0.4 to 1.0 eV at a hydroxyl, and took 0.3 to 1.0 eV from a metal with trapped electrons, 0.2 ± 0.1 from a hydride's metal and 0.1 ± 0.2 from an O beside a vacancy. Beside a charged defect that was alone, with no free carriers, the shifts would be roughly 0.2 eV higher for each positive charge and lower for each negative one, which can be 100% of them, and that isn't added. The few drawn atoms leave the zero of the shifts with a hole unsure by about 0.04 eV, or 8% of a shift of 0.5 eV. In five defects' cells, a cutoff of 600 eV or four k-points moved r²SCAN's shifts by at most 0.01 eV, or 2% of their mean size. Between gases, such shifts were within about 5% of those of PySCF with all electrons, though each metal had only two or three gases. No larger cell was tried, and no second code has repeated a film.", "lab_check": "Against hydroxyls' measured O 1s shifts in eight crystalline hydroxides and oxyhydroxides, r²SCAN's were 14% (0.16 eV) off on average, mostly too small, which passes our bar of 25%. LAK's and HSE06's were 12% off. In amorphous InGaZnO₄, ZnGa₂O₄ and ZnAl₂O₄, seven separations of O 1s from a metal's line, less the same in that metal's own oxide, were 92% (0.23 eV) off in r²SCAN, which misses that bar, though the sources themselves scatter by 0.1 to 0.3 eV. The shifts of metal–metal bonds in GaSe and InSe had the right sign and were 33% too small, but are too few for a test. No shift at a vacancy or a hydride was checked.", "series": "XPS shifts: single H atoms in oxygen vacancies in amorphous In–Ga–Zn oxide (In:Ga:Zn = 1:1:2)", "cell": {"name": "cell 1, site 81", "atoms_with_no_defect": "In18 Ga18 Zn36 O90", "side_Å": 12.81, "film's_density_g/cm³": 5.67}, "charge": "+1", "hydrogen_is": "H on metal", "metals_about_the_vacant_site_in_the_perfect_film": "GaZn2", "atoms_within_4_Å_of_the_defect_or_described_below,_by_their_numbers_in_this_cell,_xyz_in_Å": "the vacant site: 0.15 0.01 0.12; H 161: 0.00 0.00 0.00; Zn 53: -1.59 -0.38 -0.24; Zn 62: 1.05 0.11 -1.30; O 92: 0.55 -0.24 2.62; Ga 21: 1.77 -1.28 1.75; O 116: 0.03 2.47 -1.17; O 117: 1.86 -1.83 -1.43; O 118: 3.01 -0.26 0.82; O 132: -2.43 -0.12 1.69; O 98: -1.89 -2.32 0.02; O 147: 0.29 -0.16 -3.05; Zn 61: -0.02 3.09 0.64; Ga 23: -1.20 -0.60 2.97; O 129: -2.66 0.00 -1.82; O 90: 1.04 -2.92 1.39; O 157: 2.70 1.18 -1.67; O 102: -0.31 2.66 2.47; Zn 37: 1.91 2.90 -1.40; In 14: 0.21 -2.20 -3.07; O 125: 2.00 3.51 0.60", "about_this_form": ["The perfect film here is a lower form of the cell, to which the search for this defect led, though the drawn atoms are the first form's."], "atoms": [{"line": "O 1s of atom 92", "is": "the most changed O within 4 Å", "neighbours_(and_how_many_O_each_metal_has)": "Ga at 1.82 Å (4 O), Ga at 1.82 Å (4 O), In at 2.21 Å (6 O)", "from_the_defect_Å": 2.55, "in_the_perfect_film": "Ga at 1.82 Å (4 O), Ga at 1.86 Å (4 O), In at 2.18 Å (6 O)", "moved_from_there_Å": 0.27, "initial-state_shift_in_r²SCAN_eV": 0.0, "of_which_the_change_from_the_perfect_film_eV": 0.25, "shift_with_the_hole_eV": {"r²SCAN": 0.23, "LAK": 0.27, "HSE06": 0.26}}, {"line": "Zn 2p of atom 53", "is": "the nearest metal to an H on metal", "neighbours": "O at 1.94, 1.98 and 2.12 Å; H at 1.66 Å; nearest metal Zn at 2.89 Å", "from_the_defect_Å": 1.66, "in_the_perfect_film": "O at 1.89, 1.94, 1.99 and 2.14 Å; nearest metal In at 3.00 Å", "moved_from_there_Å": 0.1, "initial-state_shift_in_r²SCAN_eV": 0.48, "of_which_the_change_from_the_perfect_film_eV": 0.71, "shift_with_the_hole_eV": {"r²SCAN": 0.19, "LAK": 0.17, "HSE06": 0.17}}], "other_atoms_within_4_Å": {"columns": "the atom (and its neighbours), its distance from the defect in Å, its initial-state shift in r²SCAN, and the change in that from the perfect film, in eV", "rows": ["Zn 62 (3 O and 1 H, was 5 O) 1.67 0.15 0.78", "Ga 21 (4 O) 2.64 0.25 0.52", "O 116 (GaZn2, was GaZn3) 2.73 -0.14 0.01", "O 117 (In3Zn) 2.95 -0.35 0.14", "O 118 (In2GaZn) 2.96 0.12 0.13", "O 132 (InGaZn2) 2.96 0.03 0.07", "O 98 (InGaZn) 3.00 -0.38 0.10", "O 147 (In2Zn) 3.07 -0.70 -0.05", "Zn 61 (4 O) 3.13 -0.05 -0.05", "Ga 23 (4 O) 3.21 -0.02 0.06", "O 129 (InZn3) 3.22 -0.26 -0.05", "O 90 (InGaZn) 3.31 0.12 0.17", "O 157 (Zn4) 3.32 0.19 0.04", "O 102 (In2Zn) 3.58 -0.49 -0.02", "Zn 37 (4 O) 3.71 0.25 0.02", "In 14 (5 O) 3.79 0.00 0.05", "O 125 (InGaZn2) 3.99 0.23 0.01"]}, "initial-state_shifts_in_r²SCAN_of_the_cell's_89_O": {"mean_change_from_the_perfect_film_of_the_12_within_4_Å_eV": 0.07, "greatest_eV": {"here": 0.9, "at_the_same_sites_in_the_perfect_film": 0.89}, "number_over_+0.8_eV": {"here": 2, "at_the_same_sites_in_the_perfect_film": 2}}, "rough_addition_to_the_shifts_beside_the_defect_if_it_were_alone,_with_no_background_or_free_carriers,_as_a_point_charge_in_the_film's_calculated_static_permittivity_eV": 0.23, "mean_seconds_for_one_hole_on_16_vCPUs,_with_the_last_two_starting_from_r²SCAN's_orbitals": {"the start in PBEsol": 248, "r²SCAN": 440, "LAK": 547, "HSE06": 2437}, "run_times": ["r²SCAN ground state, with core levels and field gradients, in VASP, 2 runs (162 atoms): 627 to 672 s each on 16 vCPUs (AMD EPYC).", "single points with a core hole in r²SCAN, then LAK, then HSE06, in VASP, 2 runs (162 atoms): 3,502 to 3,843 s each on 16 vCPUs (AMD EPYC).", "LAK ground state, with core levels and field gradients, in VASP (162 atoms): 613 s on 16 vCPUs (Intel Xeon).", "HSE06 ground state, with core levels and field gradients, in VASP (162 atoms): 2,979 s on 16 vCPUs (Intel Xeon)."]}